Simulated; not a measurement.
{"formula": "CuAgSn", "space_group": "Immm", "property": "relaxed structure and formation energy", "method": {"name": "r²SCAN", "program": "dft", "known_error": "On alloys and other crystals with few anions or none in our tests, it missed measured formation enthalpies by 0.05 eV per atom and volumes by 1.5% on average. Its competing phases and elements may have used any of our builds. Put on one zero, their energies agreed within 0.13 meV per atom in nine of ten, but about one magnetic run in fifty ended in another state."}, "notes": ["The values with spin–orbit coupling rest on a further run, with no atom moved. All the others leave it out.", "The hull is built from a list of measured and predicted phases of these elements, in the same method. Most of those were relaxed by a learned potential and then loosely by DFT, which in a few left the potential's cell as it was.", "In our tests the cohesive energies of 22 transition metals missed by 0.4 eV per atom on average, and a compound carries its elements' errors in proportion.", "The states at the Fermi level are averaged over about 0.1 eV.", "The formation energy is relative to fcc Cu, fcc Ag and grey Sn.", "Our list of phases has no other structure of this formula, so none was compared.", "r²SCAN puts grey tin, the reference for Sn, about 0.1 eV per atom too far below white tin, the metal (against the real difference in Mehl et al., arXiv:2010.07168). So a metal's formation energy can be about 0.1 eV too high for each Sn atom, as our fit to measured intermetallics also finds, with a wide scatter. That changes its energy above the hull only where elemental Sn is a competing phase."], "values": {"formation_energy_eV_per_atom": 0.12, "energy_above_hull_meV_per_atom": 120, "cohesive_energy_eV_per_atom": 3.22, "band_gap_eV": 0.0, "states_at_fermi_level_per_eV_per_atom": 0.36, "unenhanced_sommerfeld_coefficient_mJ_per_K2_per_mol_of_atoms": 0.84, "density_g_per_cm3": 8.84, "volume_Å3_per_atom": 18.17, "magnetic_order": "none", "formation_energy_with_spin_orbit_eV_per_atom": 0.122, "band_gap_with_spin_orbit_eV": 0.0, "states_at_fermi_level_with_spin_orbit_per_eV_per_atom": 0.36, "dimensions_of_bonding": 3, "is_polar": false, "nearest_neighbours_Å": {"Cu–Cu": 2.65, "Cu–Ag": 2.71, "Cu–Sn": 2.76}, "neighbours": {"Cu": "3 Cu (1 at 2.65 and 2 at 3.08 Å), 4 Ag at 2.71 Å and 4 Sn at 2.76 Å", "Ag": "4 Cu at 2.71 Å, 3 Ag (1 at 2.92 and 2 at 3.08 Å) and 4 Sn (2 at 2.98 and 2 at 3.03 Å)", "Sn": "4 Cu at 2.76 Å, 4 Ag (2 at 2.98 and 2 at 3.03 Å) and 2 Sn at 3.08 Å"}, "lowest_mixture_of_other_formulas": [{"formula": "Ag", "share_of_atoms": 0.333}, {"formula": "Cu", "share_of_atoms": 0.333}, {"formula": "Sn", "share_of_atoms": 0.333}], "energy_above_that_mixture_meV_per_atom": 120}, "structure": {"cell": {"a": 3.081, "b": 6.013, "c": 11.769}, "sites": [["Cu", "4g", 0, 0.2206, 0], ["Ag", "4i", 0, 0, 0.3759], ["Sn", "4j", 0.5, 0, 0.159]], "relaxed_in": "r²SCAN", "before_relaxation": {"source": "a calculated one from the Alexandria database", "space_group": "C2/m", "cell": {"a": 12.471, "b": 6.06, "c": 3.071, "beta": 102.31}, "sites": [["Cu", "4g", 0, 0.2216, 0], ["Ag", "4i", 0.3753, 0, 0.3893], ["Sn", "4i", 0.1592, 0, 0.6516]]}}, "notes_on_the_results": {"notes": ["DFT reaches this structure both by itself and after a learned potential has taken the relaxation's first steps. No distortion of lower symmetry was looked for, except any that an order of spins or orbitals brings, so the crystal may be unstable against one.", "The crystal's relaxation began in space group C2/m with 6 atoms in the primitive cell, and ended within 0.03 Å of the higher symmetry of space group Immm.", "No lower state came from starting with parallel spins."]}, "run_times": {"relaxation_and_ground_state": ["The learned potential PET-MAD, first guess at the structure, which DFT may not use (6 atoms): 20 s on 4 vCPUs (Intel Xeon).", "r²SCAN single point, 6 runs (6 atoms): from 11 s (288 k-points, light settings) to 31 s (864 k-points) on 4 vCPUs (Intel Xeon), summing to 2.0 min.", "r²SCAN relaxation, 3 runs (6 atoms): from 20 s (864 k-points, 7 steps) to 28 s (378 k-points, 13 steps) on 16 vCPUs, summing to 69 s.", "r²SCAN relaxation (6 atoms, 135 k-points, 5 steps): 19 s on 4 vCPUs (Intel Xeon).", "r²SCAN single point with band energies (6 atoms, 400 k-points, bands at 625 k-points): 9 s on 16 vCPUs (Intel Xeon).", "r²SCAN single point with density of states (6 atoms, 200 k-points, 1,600-point k-mesh for the density of states): 13 s on 16 vCPUs (Intel Xeon).", "r²SCAN+SOC single point with density of states (6 atoms, 200 k-points, 1,600-point k-mesh for the density of states): 52 s on 16 vCPUs (Intel Xeon).", "Together these used 49 vCPU-minutes."]}}